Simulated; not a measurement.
{"formula": "Y6GeP2Se3", "space_group": "C2/m", "property": "Bader charges", "method": {"name": "r²SCAN, with Bader's analysis of the density", "program": "our DFT code", "known_error": "In our tests on over 100 crystals, our DFT code's and VASP's mean charges of an element differed by 0.01 e in the median, and by about 0.3 e at most, in perchlorates, where our DFT code's match a calculation with all the electrons."}, "notes": ["Sites are numbered by element in the order of the structure's list, and are given only where an element's atoms differ by 0.05 e or more.", "A Bader charge is not an oxidation state: in a salt it's usually smaller, and in an alloy it also counts how the atoms share the space.", "Our own script averages the atoms' charges, and gives any maximum of the density on a bond between two like atoms of a non-metal or metalloid to those atoms.", "Electrons between the atoms, as in an electride, count as an atom's unless the density has a maximum there."], "values": {"mean_charges_e": {"Y": 1.78, "Ge": -2.12, "P": -2.03, "Se": -1.51}, "charges_of_unlike_sites_e": {"Y1": 1.78, "Y2": 1.81, "Y3": 1.76}, "mean_basin_volumes_Å3": {"Y": 15.7, "Ge": 33.5, "P": 31.2, "Se": 32.5}}, "structure": {"cell": {"a": 17.815, "b": 4.061, "c": 8.188, "beta": 103.89}, "sites": [["Y", "4i", 0.1633, 0, 0.095], ["Y", "4i", 0.1714, 0, 0.5722], ["Y", "4i", 0.496, 0, 0.7573], ["Ge", "2a", 0, 0, 0], ["P", "4i", 0.3325, 0, 0.6651], ["Se", "2c", 0, 0, 0.5], ["Se", "4i", 0.3327, 0, 0.1676]], "relaxed_in": "r²SCAN", "starting_structure": "a calculated one from the Alexandria database"}, "ground_state": {"method": "r²SCAN", "program": "our DFT code", "energy_above_hull_meV_per_atom": 1, "magnetic_order": "none"}, "run_times": {"this_property": ["Our DFT code, r²SCAN single point with Bader charges (12 atoms, 288 k-points): 19 s on 16 vCPUs (AMD EPYC)."]}}